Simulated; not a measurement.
{"formula": "AgV3O8", "space_group": "C2/m", "property": "electric field gradients and quadrupole couplings", "method": {"name": "r²SCAN", "program": "dft", "known_error": "In our tests on 74 crystals, 83 quadrupole couplings of various elements lay typically 10% from the measured ones, and within 25% four times in five, though small ones can be far off."}, "notes": ["The gradients are for atoms at rest. Vzz is the tensor's principal value of largest size. A coupling is the size of eQVzz/h, for the isotope's tabulated quadrupole moment Q (Stone, IAEA, INDC(NDS)-0833, 2021). A site's number counts its element's sites in the structure's order.", "The remaining notes are on the crystal's structure and ground state.", "r²SCAN puts Cu's and Ag's filled d levels too high, so such a compound's gap is typically 0.8 to 1.5 eV too narrow, and can close."], "caution": "Some of these results are doubtful; see the notes after them.", "structure": {"cell": {"a": 8.609, "b": 5.506, "c": 7.072, "beta": 94.82}, "sites": [["Ag", "2a", 0, 0, 0], ["V", "2c", 0, 0, 0.5], ["V", "4i", 0.3432, 0, 0.2831], ["O", "4i", 0.2067, 0, 0.4472], ["O", "4i", 0.2518, 0, 0.0724], ["O", "8j", 0.0419, 0.2363, 0.6879]], "relaxed_in": "r²SCAN", "starting_structure": "a calculated one from the Open Quantum Materials Database"}, "values": {"sites": {"Ag": {"Vzz_1e21_V_per_m2": 7.17, "asymmetry": 0.99}, "V1": {"Vzz_1e21_V_per_m2": 1.27, "asymmetry": 0.9, "Vzz_axis": "at 55° to its shortest bond (to O)", "isotope": "51V", "quadrupole_coupling_size_MHz": 1.6, "highest_NQR_line_MHz": 0.313}, "V2": {"Vzz_1e21_V_per_m2": -2.3, "asymmetry": 0.83, "Vzz_axis": "at 15° to its shortest bond (to O)", "isotope": "51V", "quadrupole_coupling_size_MHz": 2.89, "highest_NQR_line_MHz": 0.574}, "O1": {"Vzz_1e21_V_per_m2": 3.17, "asymmetry": 0.57, "isotope": "17O", "quadrupole_coupling_size_MHz": 1.96, "highest_NQR_line_MHz": 0.557}, "O2": {"Vzz_1e21_V_per_m2": 3.11, "asymmetry": 0.27, "isotope": "17O", "quadrupole_coupling_size_MHz": 1.93, "highest_NQR_line_MHz": 0.569}, "O3": {"Vzz_1e21_V_per_m2": 3.32, "asymmetry": 0.55, "isotope": "17O", "quadrupole_coupling_size_MHz": 2.06, "highest_NQR_line_MHz": 0.586}}}, "ground_state": {"method": "r²SCAN", "program": "dft", "energy_above_hull_meV_per_atom": 70, "magnetic_order": "none"}, "notes_on_the_results": {"notes": ["By Löwdin's projections, V1's d orbitals hold 3.10 electrons, and dxy + dx²−y² − (dxz + dyz)/2 − dz² is +0.06, with z along the axis of Vzz; V2's d orbitals hold 3.26 electrons, and dxy + dx²−y² − (dxz + dyz)/2 − dz² is −0.20, with z along the axis of Vzz. These counts move charge from anions to cations, so they compare only between sites with like neighbours, and to about 0.03 electron. A positive imbalance makes Vzz more positive, but uneven p orbitals, which aren't counted, often outweigh it.", "Where the asymmetry is near 1, Vzz's sign and axis say little.", "The remaining notes are on the crystal's structure and ground state.", "The crystal lies 70 meV per atom above another structure of this formula, one from Alexandria in space group P2_1/m."]}, "run_times": {"this_property": ["r²SCAN single point with electric field gradients (12 atoms, 240 k-points): 23 s on 4 vCPUs (Intel Xeon).", "r²SCAN single point (12 atoms, 240 k-points): 21 s on 4 vCPUs (AMD EPYC).", "Together these used 2.9 vCPU-minutes."]}}